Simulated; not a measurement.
{"formula": "Cu2ZnGeS4", "space_group": "Pmn2_1", "property": "relaxed structure and formation energy", "method": {"name": "r²SCAN", "program": "dft", "known_error": "On compounds other than oxides and halides in our tests, it missed measured formation enthalpies by 0.06 eV per atom and volumes by 1.6% on average. Its competing phases and elements may have used one too. Put on one zero, their energies agreed within 0.13 meV per atom in nine of ten, but about one magnetic run in fifty ended in another state."}, "notes": ["A learned potential took the relaxation's first steps, and DFT finished it. No distortion of lower symmetry was looked for, except any that an order of spins or orbitals brings, so the crystal may be unstable against one.", "The hull is built from a list of measured and predicted phases of these elements, in the same method. Most of those were relaxed by a learned potential and then loosely by DFT, which in a few left the potential's cell as it was.", "In our tests the cohesive energies of 22 transition metals missed by 0.4 eV per atom on average, and a compound carries its elements' errors in proportion.", "A label such as S1 counts that element's sites, in the structure's order.", "The formation energy is relative to fcc Cu, hcp Zn, diamond Ge and orthorhombic S₈.", "A real form can lie above another if it is made at high pressure or temperature. DFT can also misrank two forms, as r²SCAN puts rutile above anatase, and hcp Co above bcc.", "r²SCAN puts Cu's and Ag's filled d levels too high, so such a compound's gap is typically 0.6 to 1.1 eV too narrow, and can close."], "values": {"formation_energy_eV_per_atom": -0.56, "energy_above_hull_meV_per_atom": 6, "cohesive_energy_eV_per_atom": 3.68, "band_gap_eV": 0.91, "gap_is_direct": true, "least_direct_gap_eV": 0.91, "density_g_per_cm3": 4.41, "volume_Å3_per_atom": 18.53, "magnetic_order": "none", "dimensions_of_bonding": 3, "is_polar": true, "nearest_neighbours_Å": {"Ge–S": 2.24, "Cu–S": 2.28, "Zn–S": 2.32}, "neighbours": {"Cu": "4 S (2 at 2.28, 1 at 2.29 and 1 at 2.30 Å) [CuS₄ tetrahedron]", "Zn": "4 S (1 at 2.32, 1 at 2.34 and 2 at 2.36 Å) [ZnS₄ tetrahedron]", "Ge": "4 S (1 at 2.24 and 3 at 2.25 Å) [GeS₄ tetrahedron]", "S1": "1 Ge at 2.24 Å, 2 Cu at 2.29 Å and 1 Zn at 2.34 Å", "S2": "1 Ge at 2.25 Å, 2 Cu at 2.28 Å and 1 Zn at 2.32 Å", "S3": "1 Ge at 2.25 Å, 2 Cu at 2.28 and 2.30 Å and 1 Zn at 2.36 Å"}, "shortest_distances_of_other_pairs_Å": {"Cu–Zn": 3.66, "Cu–Cu": 3.69, "Zn–Ge": 3.71, "Cu–Ge": 3.71}, "lowest_mixture_of_other_formulas": [{"formula": "Cu5Ge2S7", "space_group": "C2", "share_of_atoms": 0.7, "formation_energy_eV_per_atom": -0.427, "structure_is_by_analogy": true}, {"formula": "ZnS", "space_group": "F-43m", "share_of_atoms": 0.25, "formation_energy_eV_per_atom": -0.982, "structure_is_from": "the Materials Project"}, {"formula": "GeS2", "space_group": "P2_1/c", "share_of_atoms": 0.037, "formation_energy_eV_per_atom": -0.402, "structure_is_from": "the Materials Project"}, {"formula": "Ge", "share_of_atoms": 0.013}], "energy_above_that_mixture_meV_per_atom": 0}, "measured": ["Measured: band gap 2.25 eV (wurtz-stannite, direct).", "Measured: band gap 2.04 eV (orthorhombic).", "Measured: density 4.37 g/cm³ (orthorhombic).", "Measured: density 4.35 g/cm³ (orthorhombic wurtz-stannite, calculated from X-ray cell).", "Measured: density 4.37 g/cm³ (orthorhombic wurtz-stannite, observed).", "Measured: smallest direct gap 2.38 eV (300 K, electrolyte electroreflectance)."], "structure": {"cell": {"a": 7.414, "b": 6.482, "c": 6.17}, "sites": [["Cu", "4b", 0.2492, 0.17, 0], ["Zn", "2a", 0, 0.3437, 0.4924], ["Ge", "2a", 0, 0.6672, 0.9924], ["S", "2a", 0, 0.341, 0.8723], ["S", "2a", 0, 0.678, 0.3571], ["S", "4b", 0.2441, 0.8379, 0.8686]], "relaxed_in": "r²SCAN", "before_relaxation": {"source": "a calculated one from the Materials Project", "space_group": "Pmn2_1", "cell": {"a": 7.403, "b": 6.47, "c": 6.152}, "sites": [["Cu", "4b", 0.2464, 0.1725, 0], ["Zn", "2a", 0, 0.3432, 0.4934], ["Ge", "2a", 0, 0.6694, 0.9943], ["S", "2a", 0, 0.3426, 0.8729], ["S", "2a", 0, 0.6782, 0.3605], ["S", "4b", 0.245, 0.8393, 0.8698]]}}, "notes_on_the_results": {"notes": ["Through its 4 S, Cu shares corners with 4 Cu (Cu–S–Cu 107 to 112°), 4 Zn and 4 Ge. Through its 4 S, Zn shares corners with 8 Cu and 4 Ge. Through its 4 S, Ge shares corners with 8 Cu and 4 Zn.", "The crystal lies 6 meV per atom above another structure of this formula, one from our own calculations in space group I-4. That structure has a formation energy of −0.566 eV per atom and 18.5 Å³ per atom, and is listed with 8 atoms in its primitive cell. On its own mesh of k-points, that structure's gap is 1.0 eV in r²SCAN.", "The relaxed crystal is itself among the listed phases, one from the Materials Project, and the Materials Project or the COD lists a sample in its space group.", "No moments survive from a start with parallel spins.", "The band gap is direct, at Γ."]}, "run_times": {"relaxation_and_ground_state": ["r²SCAN single point, 3 runs (16 atoms): from 21 s (36 k-points, spin-polarised) to 41 s (192 k-points) on 4 vCPUs (AMD EPYC), summing to 95 s.", "r²SCAN relaxation (16 atoms, 72 k-points, 5 steps): 14 s on 16 vCPUs (AMD EPYC).", "r²SCAN single point with band energies (16 atoms, 96 k-points, bands at 95 k-points): 20 s on 16 vCPUs (AMD EPYC).", "r²SCAN single point with band energies (16 atoms, 96 k-points, bands at 4 k-points): 23 s on 4 vCPUs (AMD EPYC).", "Together these used 17 vCPU-minutes."]}}